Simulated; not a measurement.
{"formula": "LaPtO3", "space_group": "C2/m", "property": "spin–orbit splittings at the band edges", "method": {"name": "r²SCAN with spin–orbit coupling", "program": "dft", "known_error": "In our tests on 11 semiconductors with no atom heavier than tellurium, r²SCAN's split-off energies were typically 5% under the measured ones (in Carrier and Wei, arXiv:cond-mat/0403409), while its gaps are usually too narrow, and its spin splittings have had only one test against measurement (Sakano et al., arXiv:1205.3005)."}, "notes": ["The bands, and so the gap, were made self-consistent with spin–orbit coupling, with no atom moved.", "The crystal has an inversion, which with time reversal keeps every level twofold, so no band's spins are split.", "The remaining notes are on the crystal's structure and ground state.", "In our tests on compounds of Rh, Ir, Pd, Pt or Au with oxygen or a halogen, the gap in r²SCAN was typically 30 to 50% narrower than HSE06's, which may itself be too wide."], "structure": {"cell": {"a": 10.749, "b": 5.36, "c": 5.025, "beta": 109.89}, "sites": [["La", "4i", 0.2314, 0, 0.7198], ["Pt", "2a", 0, 0, 0], ["Pt", "2d", 0, 0.5, 0.5], ["O", "4i", 0.3107, 0, 0.2221], ["O", "8j", 0.0835, 0.2471, 0.3115]], "relaxed_in": "r²SCAN", "starting_structure": "a calculated one from the Alexandria database"}, "values": {"r²SCAN_gap_without_the_coupling_eV": 1.19, "r²SCAN_gap_with_the_coupling_eV": 1.21, "valence_top_at": "Γ", "conduction_bottom_at": "Γ", "valence_spin_splitting_meV": 0, "valence_spin_splitting_coefficient_α_eV_Å": 0, "conduction_spin_splitting_meV": 0, "conduction_spin_splitting_coefficient_α_eV_Å": 0}, "ground_state": {"method": "r²SCAN", "program": "dft", "energy_above_hull_meV_per_atom": 52, "magnetic_order": "none"}, "notes_on_the_results": {"notes": ["Without the coupling, neither edge is a threefold level that lies clear of the other bands, so no split-off energy is given."]}, "run_times": {"this_property": ["r²SCAN+SOC single point with band energies (10 atoms, 72 k-points, with a search for the band edges over many further k-points): 15 s on 16 vCPUs (AMD EPYC)."]}}